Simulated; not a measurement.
{"formula": "TaNi2P", "space_group": "Pnma", "property": "electric field gradients and quadrupole couplings", "method": {"name": "r²SCAN", "program": "our DFT code", "known_error": "In our tests on 74 crystals, 83 quadrupole couplings of various elements lay typically 10% from the measured ones, and within 25% four times in five, though small ones can be far off."}, "notes": ["The gradients are for atoms at rest. Vzz is the tensor's principal value of largest size. A coupling is the size of eQVzz/h, for the isotope's tabulated quadrupole moment Q (Stone, IAEA, INDC(NDS)-0833, 2021). A site's number counts its element's sites in the structure's order.", "Spin–orbit coupling is left out, which can move the gradients at and beside Ta. In our tests it moved some heavy elements' by next to nothing, and Bi's in Bi₂Se₃ by over half."], "caution": "Some of these results are doubtful; see the notes after them.", "structure": {"cell": {"a": 5.956, "b": 3.637, "c": 9.011}, "sites": [["Ta", "4c", 0.2445, 0.25, 0.181], ["Ni", "4c", 0.3342, 0.25, 0.4716], ["Ni", "4c", 0.4449, 0.25, 0.9044], ["P", "4c", 0.0729, 0.25, 0.8381]], "relaxed_in": "r²SCAN", "starting_structure": "a calculated one from the Alexandria database"}, "values": {"sites": {"Ta": {"Vzz_1e21_V_per_m2": -4.87, "asymmetry": 0.45, "isotope": "181Ta", "quadrupole_coupling_size_MHz": 373, "highest_NQR_line_MHz": 78.2}, "Ni1": {"Vzz_1e21_V_per_m2": -1.61, "asymmetry": 0.05, "Vzz_axis": "at 57° to its shortest bond (to P)", "isotope": "61Ni", "quadrupole_coupling_size_MHz": 6.32, "highest_NQR_line_MHz": 3.16}, "Ni2": {"Vzz_1e21_V_per_m2": 4.57, "asymmetry": 0.08, "Vzz_axis": "towards a neighbouring P", "isotope": "61Ni", "quadrupole_coupling_size_MHz": 17.9, "highest_NQR_line_MHz": 8.96}, "P": {"Vzz_1e21_V_per_m2": 2.7, "asymmetry": 0.17}}}, "ground_state": {"method": "r²SCAN", "program": "our DFT code", "energy_above_hull_meV_per_atom": 11, "magnetic_order": "none"}, "notes_on_the_results": {"notes": ["By Löwdin's projections, Ni1's d orbitals hold 8.89 electrons, and dxy + dx²−y² − (dxz + dyz)/2 − dz² is −0.08, with z along the axis of Vzz; Ni2's d orbitals hold 8.84 electrons, and dxy + dx²−y² − (dxz + dyz)/2 − dz² is +0.12, with z along the axis of Vzz. These counts move charge from anions to cations, so they compare only between sites with like neighbours, and to about 0.03 electron. A positive imbalance makes Vzz more positive, but uneven p orbitals, which aren't counted, often outweigh it.", "The gradient at Ni1 and Ni2 is less sure than the known error says. In our repeats of gradients over 0.3 × 10²¹ V/m² that passed our other checks, our DFT code's and VASP's sizes differed by over a quarter at 17 of 48 sites of Ni and 12 of 44 of Ir, against 4% of all others.", "At Ta and P, a coarser mesh of k-points may change the gradient by up to a quarter, or by 0.04 × 10²¹ V/m² where it is small."]}, "run_times": {"this_property": ["Our DFT code, r²SCAN single point with electric field gradients, 2 runs (16 atoms): 15 s (432 k-points) and 25 s (972 k-points) on 16 vCPUs (AMD EPYC).", "Our DFT code, r²SCAN single point (16 atoms, 432 k-points): 19 s on 16 vCPUs (AMD EPYC).", "Together these used 16 vCPU-minutes."]}}